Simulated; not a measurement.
{"formula": "Cu2HgSnTe4", "space_group": "I-42m", "property": "point defect", "of": {"defect": "interstitial H"}, "method": {"name": "HSE06 supercell at one k-point, with the atoms held where r²SCAN+rVV10 left them after a search in PBEsol, and corrected for its size", "program": "VASP 6.6.1, with our DFT code for the band gap and the permittivities, and pydefect 0.10.1 for the correction", "known_error": "Hydrogen's levels were 0.09 eV from measured ones on average in eight semiconductors; those tests had no host whose gap r²SCAN closes."}, "notes": ["Charges from +1 to −3 were calculated, in a supercell of 48 atoms whose images lie 11.6 Å apart. There, at one mean-value k-point, away from Γ, VASP relaxed 17 defect structures with PBEsol, and then, with r²SCAN+rVV10, the best at each charge that the defect held. A relaxation stops, often at its first step in the second functional, once it is predicted to gain under 4 meV more in the first or 8 meV in the second, and that gain is counted. One that runs out of steps may have up to 50 meV left. The size correction (after Kumagai and Oba) uses a static permittivity of 13.0 to 14.7 by axis, from our DFT code's perturbation theory with r²SCAN. That functional gives this crystal next to no gap, so the permittivity is a rough one, from a coarse k-mesh that avoids the points of high symmetry, and with the response to a field in HSE06.", "A shallow level's depth isn't the hybrid's own, since the model takes its mass and permittivity from the study in r²SCAN.", "The remaining notes are on the crystal's structure and ground state.", "r²SCAN+rVV10 puts Cu's and Ag's filled d levels too high, so such a compound's gap is typically 0.6 to 1.1 eV too narrow, and can close."], "caution": "Some of these results are doubtful; see the notes after them.", "values": {"host_band_gap_eV": 0.39, "stable_charges": [1, 0], "transition_levels": [{"charges": "+1/0", "above_valence_band_eV": 0.39, "below_conduction_band_eV": 0.0, "kind": "shallow donor"}]}, "structure": {"cell": {"a": 6.22, "c": 12.295}, "sites": [["Cu", "4d", 0, 0.5, 0.25], ["Hg", "2a", 0, 0, 0], ["Sn", "2b", 0, 0, 0.5], ["Te", "8i", 0.2476, 0.2476, 0.3574]], "relaxed_in": "r²SCAN+rVV10", "starting_structure": "a calculated one from the Materials Project"}, "ground_state": {"method": "r²SCAN+rVV10", "program": "our DFT code", "energy_above_hull_meV_per_atom": 2, "magnetic_order": "none"}, "notes_on_the_results": {"notes": ["VASP then ran HSE06 on two of the defect's structures and on the perfect cell, with the atoms held. Those are the states that were stable in r²SCAN or might become so, and the hybrid hasn't tested any other charge. The valence-band top is the perfect cell's highest level, moved by r²SCAN's step from its k-point to the true top, and the gap of 0.4 eV is HSE06's by our DFT code. Spin–orbit coupling is left out, and may narrow that gap by up to a few tenths of an eV.", "As the Fermi level rises through the gap, the defect's charge goes from +1 to 0. (+1/0) is shallow: no deeper state of its electron was found, and a hydrogen-like model with a calculated band mass of 0.15 free-electron masses binds it by under 0.01 eV. No negative state was found to be stable in the gap.", "Counting from the valence-band top, the study from r²SCAN+rVV10's energies, in the same gap, has (+1/0) shallow, under 0.01 eV from the conduction-band bottom by a hydrogen-like model.", "At a charge of +1, it has 1 Te at 1.72 Å and 1 Cu at 1.75 Å.", "Only its likeliest places were calculated, so a lower one may have been missed. With so narrow a gap in r²SCAN the bands are far from parabolic, so the band mass is rough, and so is a shallow level's depth. Only the nearest neighbours are listed, so longer bonds may be left out.", "In r²SCAN+rVV10 the crystal's bands meet or nearly do, so its step to the valence-band top is rough."]}, "run_times": {"this_property": ["Our DFT code, r²SCAN single point, 2 runs (8 atoms): 10 s (36 k-points) and 32 s (392 k-points) on 4 vCPUs (Intel Xeon).", "Our DFT code, r²SCAN single point with band energies, 2 runs (8 atoms, 200 k-points): 13 s (bands at 100 k-points) and 20 s (bands at 301 k-points) on 16 vCPUs (AMD EPYC).", "Our DFT code, r²SCAN single point with band energies, 2 runs (8 atoms): 13 s (75 k-points, bands at 4 k-points) and 23 s (200 k-points, bands at 7 k-points) on 4 vCPUs (Intel Xeon).", "Our DFT code, HSE06 single point with band energies, 2 runs (8 atoms, 75 k-points): 35 s (bands at 1 k-point) and 80 s (bands at 3 k-points) on 16 vCPUs (AMD EPYC).", "Our DFT code, HSE06 single point (8 atoms, 75 k-points): 46 s on 16 vCPUs (AMD EPYC).", "Our DFT code, r²SCAN DFPT permittivity and Born charges with their ground state, stopped by an error (8 atoms, 32 k-points): 17 s on 16 vCPUs (AMD EPYC).", "Our DFT code, HSE06 DFPT permittivity and Born charges with their ground state (8 atoms, 32 k-points): 32 min on 16 vCPUs (AMD EPYC).", "Our DFT code, r²SCAN DFPT Γ-point phonons with their ground state (8 atoms, 32 k-points): 43 min on 4 vCPUs (Intel Xeon).", "pydefect, finite-size charge corrections, 23 runs: 2 to 3 s each on 4 vCPUs (AMD EPYC), summing to 57 s.", "Its runs, timed or not, include those on the perfect crystal, and the semilocal search for the defect's structures."]}}